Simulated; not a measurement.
{"formula": "PtSe2", "space_group": "P-3m1", "property": "the electronic and static permittivities, Born charges and optical vibrations at Γ", "method": {"name": "the dielectric response, starting from the crystal as relaxed in HSE06", "program": "our DFT code", "run_in": "HSE06", "as_run": ["Our DFT code calculated the response to a field and the vibrations at Γ by perturbation theory in HSE06, for the relaxed crystal."], "by_quantity": ["birefringence: HSE06, of the electrons alone, at long wavelengths; in size", "refractive index: HSE06, of the electrons alone, at long wavelengths"], "in_general": "Perturbation theory gives the electronic permittivity and, except in most magnets, the Born charges. Where it can't take the ground state's functional, another stands in. Harmonic vibrations give the ions' part. Against measurements, r²SCAN's electronic permittivity was typically 5% off (HSE06's 2%), at worst 31% high or 66% low, and the top frequency 3%. Across 120 crystals, r²SCAN's static permittivity was typically 4% off below 20, and 21% above. Our DFT code gives the electrons' response and force constants. A repeat uses VASP. Our own scripts take slopes where runs give only forces or Berry phases, impose symmetry and sum rules, find the modes, and apply Gonze and Lee's formulas."}, "notes": ["Our DFT code calculated the response to a field and the vibrations at Γ by perturbation theory in HSE06, for the relaxed crystal."], "caution": "Some of these results are doubtful; see the notes after them.", "values": {"electronic_permittivity": 10.5, "static_permittivity": 11.1, "refractive_index": 3.241, "birefringence": 1.678, "lowest_optical_vibration_at_Γ_in_cm⁻¹": 189, "highest_vibration_at_Γ_without_the_longitudinal_shift_in_cm⁻¹": 243, "highest_vibration_at_Γ_with_the_longitudinal_shift_in_cm⁻¹": 243}, "structure": {"cell": {"a": 3.696, "c": 6.577}, "sites": [["Pt", "1a", 0, 0, 0], ["Se", "2d", "1/3", "2/3", 0.1978]], "relaxed_in": "HSE06", "starting_structure": "a measured one from the Crystallography Open Database"}, "notes_on_the_results": {"notes": ["Electronic permittivity ε∞, with the ions held: 13.70 in the plane of a and b and 4.10 along c, with a mean of 10.50. Well below the gap and above the vibrations, the mean gives a refractive index of 3.241, and the birefringence is 1.678, with the lower index for a field along c.", "Born charges in e, as means over directions: Pt +1.69 (principal values −0.13, +2.60 and +2.60), Se −0.84 (principal values −1.30, −1.30 and +0.06).", "Static permittivity, with the ions free and the cell held: 14.6 in the plane of a and b and 4.10 along c, with a mean of 11.1. Of the 0.60 that the ions add to the mean, 0.60 comes from the vibration at 232 cm⁻¹ (kinetic energy 55% Se and 45% Pt). The polar vibrations' mean frequency, weighted by what each adds and taken over inverse squares, is 232 cm⁻¹.", "Optical vibrations at Γ, without the longitudinal shift, in cm⁻¹: 189 (×2), 211, 232* (×2), 243*. Those marked * are infrared-active. The lowest one's kinetic energy is 100% Se, and the highest one's 55% Se and 45% Pt. With the field that a long polar wave brings, the highest frequency in any direction is 243 cm⁻¹."], "on_the_method": {"caveats": ["Its layers, chains or molecules are all but unbound in this functional, so its volume probably depends on where the relaxation stopped."]}}, "run_times": {"this_calculation": ["Our DFT code, HSE06 DFPT Γ-point phonons with their ground state (3 atoms, 375 k-points): 2.4 min on 32 vCPUs (AMD EPYC).", "Our DFT code, HSE06 single point (3 atoms, 144 k-points): 29 s on 16 vCPUs (Intel Xeon).", "Our DFT code, HSE06 DFPT permittivity and Born charges with their ground state (3 atoms, 144 k-points, 864-point k-mesh for the field's response in a reduced basis, 32-point k-mesh for the exact exchange in that response): 4.2 min on 16 vCPUs (AMD EPYC).", "Together these used 2.5 vCPU-hours."]}}